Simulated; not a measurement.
{"formula": "CdCr2S4", "space_group": "Fd-3m", "property": "a magnetic insulator's quasiparticle gap, and each spin's band edges", "method": {"name": "spin-polarised G₀W₀, starting from the crystal as relaxed in r²SCAN", "program": "VASP 6.6.1; our DFT code", "settings": {"start": "r²SCAN+U"}, "as_run": ["The shifts are those of like states in self-consistent r²SCAN+U, at the edges' k-points and others near them in energy. That run has a U of 4 eV, starts from the collinear filling of the d orbitals, and tries no other."], "by_quantity": ["band gap, least direct gap: G₀W₀ from r²SCAN+U", "band gap: G₀W₀ from r²SCAN+U with spin–orbit coupling"], "spin_orbit_shift_from": {"band gap": "r²SCAN+U"}, "in_general": "One step of many-body perturbation theory corrects each spin's band edges, in the ground state's magnetic order. Multiplets and phonons are left out, as is spin–orbit coupling unless named. Against 15 magnets' measured, mostly optical gaps, G₀W₀ from r²SCAN missed by 0.35 eV on average. From HSE06 it was near for Mn²⁺, and otherwise 0.8–1.8 eV too wide. In one more, nearly gapless in r²SCAN, both were far too narrow. VASP calculates every self-energy. Our own scripts extrapolate its results in mesh and basis, carry the basis's effect from state to state by a fit, interpolate between k-points, and add spin–orbit shifts from r²SCAN+U, or else PBEsol+U.", "caveats": ["In tests on several magnets, a second GW code with other pseudopotentials gave gaps up to 0.6 eV wider or narrower, which the stated numerical error doesn't cover."]}, "structure": {"origin_choice": 2, "cell": {"a": 10.284}, "sites": [["Cd", "8a", 0.125, 0.125, 0.125], ["Cr", "16d", 0.5, 0.5, 0.5], ["S", "32e", 0.2652, 0.2652, 0.2652]], "relaxed_in": "r²SCAN", "starting_structure": "a measured one from the Crystallography Open Database"}, "values": {"band_gap_by_G₀W₀_from_r²SCAN+U_in_eV": 2.36, "least_direct_gap_within_one_spin_by_G₀W₀_from_r²SCAN+U_in_eV": 2.48, "splitting_of_the_conduction_edge_between_the_spins_by_G₀W₀_from_r²SCAN+U_in_eV": 0.3, "splitting_of_the_valence_edge_between_the_spins_by_G₀W₀_from_r²SCAN+U_in_eV": 0.12, "edges_in_opposite_spins_by_G₀W₀_from_r²SCAN+U": true, "band_gap_of_the_r²SCAN+U_run_from_which_G₀W₀_starts_in_eV": 1.71, "margin_from_the_conduction_edge_up_to_the_lowest_empty_d_level_by_G₀W₀_from_r²SCAN+U_in_eV": 0.3, "band_gap_by_G₀W₀_from_r²SCAN+U_with_spin–orbit_coupling_in_eV": 2.33, "splitting_of_the_conduction_edge_between_the_spins_by_G₀W₀_from_r²SCAN+U_with_spin–orbit_coupling_in_eV": 0.3, "margin_from_the_conduction_edge_up_to_the_lowest_empty_d_level_by_G₀W₀_from_r²SCAN+U_with_spin–orbit_coupling_in_eV": 0.3}, "notes_on_the_results": {"notes": ["G₀W₀ from r²SCAN+U, by VASP, on its structure and magnetic order from r²SCAN, with the screening's full dependence on frequency and without spin–orbit coupling or phonons. The start has a U of 3.5 eV on Cr, on which the result depends. G₀W₀'s self-energy takes that term's place.", "Band gap by G₀W₀: 2.36 eV, from the top of the valence bands at Γ in the majority spin to the bottom of the conduction bands at Γ in the other. The least direct gap within one spin is 2.48 eV, at Γ.", "The valence top of the majority spin lies 0.12 eV above the other spin's, and the conduction bottom of the minority spin lies 0.30 eV below the other spin's. In r²SCAN the two bottoms lie 0.26 eV apart, and in r²SCAN+U they lie 0.11 eV apart.", "By their charge within the atoms' spheres, the states at the top are 57% S p, and those at the bottom 25% Cr d and 15% Cd s. Those at the other spin's bottom are 62% Cr d. At the k-points that were calculated, the lowest empty level with 35% or more of its charge in d orbitals lies 0.30 eV above the bottom. It has 64% in them, with most on Cr. In r²SCAN+U that margin is 0.11 eV. The bands are mixed, so counting d levels from another share moves G₀W₀'s margin, to 0.00 eV from 30%. In these runs r²SCAN+U's own gap is 1.71 eV. The electrons' permittivity ε∞, in the RPA on r²SCAN+U's orbitals, is 6.7 on the finest mesh, and 8.3 on the one before. The quasiparticles' weights Z are 0.77 at the top and 0.78 at the bottom.", "Convergence: meshes of 4 and 32 k-points, with the screening and the empty bands cut off at 100 eV, put the two edge states 2.23 eV apart. Extrapolating the mesh changes that by 0.00 eV, and extrapolating the basis by +0.13 eV. These steps are numerical, and only their sum is G₀W₀'s gap. The basis's effect was found on a coarse mesh, with cutoffs of up to 320 eV, and carried to these states by a fit on their orbitals. The gap's numerical error is about ±0.07 eV, mostly from the basis. The error of the conduction bottoms' distance is about ±0.07 eV.", "With spin–orbit coupling and the spins along c, the gap is 2.33 eV, the two spins' conduction bottoms lie 0.30 eV apart and the lowest empty d level lies 0.30 eV above the bottom. The shifts are those of like states in self-consistent r²SCAN+U, at the edges' k-points and others near them in energy. That run has a U of 4 eV, starts from the collinear filling of the d orbitals, and tries no other."], "on_the_method": {"caveats": ["The gap's numerical error is about ±0.07 eV, mostly from the basis.", "The error of the conduction bottoms' distance is about ±0.07 eV."], "uncertainty_of_the_calculation": {"band gap": "0.07 eV"}}}, "run_times": {"this_calculation": ["Our DFT code, r²SCAN single point with band energies (14 atoms, 6×6×6 k-mesh, bands at 2 k-points, spin-polarised): 23 s on 4 vCPUs (Intel Xeon)."]}}